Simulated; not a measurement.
{"subject": "Diffusion of Pb along the (11-22)[1-100] symmetric tilt boundary of Ru (hcp)", "series": ["Solutes and the host's own atoms diffusing along the (11-22)[1-100] symmetric tilt boundary of Ru (hcp), in which the moving element changes", "Diffusion of Pb along grain boundaries of Ru (hcp), in which the boundary changes", "Diffusion of Pb along the (11-22)[1-100] symmetric tilt boundary of metals, in which the host changes"], "method": "Plane-wave PAW r²SCAN, at a cutoff of 450 eV, with no spin–orbit coupling, zero-point energy, tunnelling or entropy. The periodic cell has 176 sites and one defect, 10.1 Å from its images. Its size is fixed, as are the atoms at its second boundary, 12.7 Å away. The perfect crystal's cell has 96 sites, and meshes that are about as dense. A learned potential proposed the defect's forms and the hops between them, some of several atoms at once, within about 4.5 Å of the boundary. An optimiser of ours then relaxed on r²SCAN's forces the forms that might be lowest, and the forms and saddles of the lowest routes, aiming at 0.03 eV/Å, on 4 k-points and with a Gaussian smearing of 0.25 eV. Those runs had no spin. It passed by those of the host's hops that the potential, corrected by the case's DFT results, put about 0.3 eV or more under their route's top. Hops in which atoms pass from site to site in a ring round the cell were left out. Each relaxed hop was traced from end to end, in steps that move no atom by more than about 1 Å, so a short one may have no points but its ends and its top. No frequencies were calculated. Each energy is a single point on 25 k-points, with a search for lower electronic states, extrapolated from a smearing of 0.15 eV. There the program solves a few k-points and interpolates to the rest, and the search's trials take a coarser mesh. The other methods are such single points on r²SCAN's deciding structures, on 25 k-points, scaled to their own volume of Ru: PBEsol (360 eV, lengths × 0.9954) and RPBE (360 eV, lengths × 1.0116). Lengths, charges and moments are r²SCAN's. A route is a chain of hops that carries Pb on without end, at least partly along the named direction, and its migration barrier is its highest point over that defect's lowest form. A guest and its vacancy or extra atom travel together, within about half the cell's width, so routes on which they part are left out. Each activation energy counts from the lowest state in its own cell, so where the boundary binds the mover it can have a higher one than the crystal and still carry more. An activation energy adds the cost of forming that defect from the lowest state of Pb in the same cell, with the host's atoms taken from or given to the perfect crystal.", "known_errors": "In random cases without a gap, a second search, twice as hard and on another potential, changed the easiest direction's value by 0.03 eV on average (2% of the mean value), and by over 0.1 eV in 4 of 32, and the other direction's by 0.02 eV on average (1% of the mean value), and by over 0.1 eV in 3 of 32. In tests, mostly of metals' grain boundaries, a new search in a cell of about twice the area changed the easiest direction's value by 0.15 eV on average (8% of the mean value), and by over 0.1 eV in 7 of 12, and the other direction's by 0.13 eV on average (6% of the mean value), and by over 0.1 eV in 3 of 11. One ordered boundary or interface at 0 K isn't a real one, which is more disordered and has many routes.", "lab_check": "This sort missed its lab check, of activation energies in metals. Differences between guests in one metal were off by 0.41 eV, or 148% of their measured size. Differences between metals' self-diffusion were off by 0.50 eV, or 54% of their measured size. Most guests' measurements are of the triple product, which includes segregation, and were compared with the route's top over the guest in the perfect crystal. The median of three of our higher-energy boundaries stood for a polycrystal. Each was taken in its easiest direction, though a real polycrystal needs the harder ones too.", "clean_boundary": {"method": "r²SCAN", "crystal": "hcp", "disorientation_deg": 64.8, "energy_J_m2": 0.768, "excess_volume_A": 0.13, "work_of_separation_J_m2": 6.07, "roomiest_hole_radius_A": 2.03, "roomiest_hole_radius_in_the_bulk_A": 1.89, "repeat_in_coincidence_cells": 1, "found_by": "A search of 2,347 trials on interatomic potentials, ranked by the learned PET-MAD, varied the grains' slide, the boundary's number of atoms and its repeat, at the crystal's composition. r²SCAN relaxed the lowest candidates, and this is the lowest of those that ended soundly, or the simplest that ties with it."}, "in_the_perfect_crystal": [{"defect": "Pb on a site", "searched": {"PET-MAD": {"starts": 5, "forms": 1}, "r²SCAN": {"forms": 1}}, "forms": [{"form": "A", "Pb": {"neighbours_A": {"Ru": [2.74, 2.74, 2.74, 2.74, 2.74, 2.74, 2.78, 2.78, 2.78, 2.78, 2.78, 2.78]}, "next_atom_beyond_those_A": 3.78, "Voronoi_volume_A3": 14.9, "from_the_nearest_Ru_site_A": 0.0, "Bader_charge_e": 0.35}, "over_the_lowest_form_eV": {"r²SCAN": 0.0}}], "lowest_form_over_the_lowest_state_of_Pb_here_eV": {"r²SCAN": 0.0, "PBEsol": 0.0, "RPBE": 0.0}}, {"defect": "Pb in place of Ru, with one Ru vacancy", "searched": {"PET-MAD": {"starts": 40, "forms": 11, "paths": 35}, "r²SCAN": {"forms": 3, "paths": 3, "further_tops_looked_at": 2}}, "forms": [{"form": "A", "Pb": {"neighbours_A": {"Ru": [2.67, 2.67, 2.7, 2.7, 2.78, 2.78, 2.8, 2.87, 2.87, 2.87, 2.87]}, "next_atom_beyond_those_A": 3.64, "Voronoi_volume_A3": 16.6, "from_the_nearest_Ru_site_A": 0.22, "Bader_charge_e": 0.34}, "emptiest_Ru_site_before_it_was_emptied": {"neighbours_A": {"Ru": [2.64, 2.64, 2.64, 2.64, 2.64, 2.64, 2.7, 2.7, 2.7, 2.7, 2.7, 2.7]}, "next_atom_beyond_those_A": 3.78, "Voronoi_volume_A3": 13.5}, "nearest_atom_to_that_site_now_A": 2.42, "Pb_to_that_A": 2.42, "over_the_lowest_form_eV": {"r²SCAN": 0.0}}, {"form": "B", "Pb": {"neighbours_A": {"Ru": [2.69, 2.69, 2.71, 2.73, 2.73, 2.73, 2.81, 2.81, 2.85, 2.85, 2.97]}, "next_atom_beyond_those_A": 3.64, "Voronoi_volume_A3": 16.5, "from_the_nearest_Ru_site_A": 0.19, "Bader_charge_e": 0.32}, "emptiest_Ru_site_before_it_was_emptied": {"neighbours_A": {"Ru": [2.64, 2.64, 2.64, 2.64, 2.64, 2.64, 2.7, 2.7, 2.7, 2.7, 2.7, 2.7]}, "next_atom_beyond_those_A": 3.78, "Voronoi_volume_A3": 13.5}, "nearest_atom_to_that_site_now_A": 2.52, "Pb_to_that_A": 2.52, "over_the_lowest_form_eV": {"r²SCAN": 0.1}}, {"form": "C", "Pb": {"neighbours_A": {"Ru": [2.73, 2.74, 2.74, 2.74, 2.74, 2.75, 2.78, 2.78, 2.78, 2.79, 2.79, 2.82]}, "next_atom_beyond_those_A": 3.76, "Voronoi_volume_A3": 14.9, "from_the_nearest_Ru_site_A": 0.01, "Bader_charge_e": 0.35}, "emptiest_Ru_site_before_it_was_emptied": {"neighbours_A": {"Ru": [2.64, 2.64, 2.64, 2.64, 2.64, 2.64, 2.7, 2.7, 2.7, 2.7, 2.7, 2.7]}, "next_atom_beyond_those_A": 3.78, "Voronoi_volume_A3": 13.5}, "nearest_atom_to_that_site_now_A": 2.52, "Pb_to_that_A": 4.64, "over_the_lowest_form_eV": {"r²SCAN": 0.74}}], "lowest_form_over_the_lowest_state_of_Pb_here_eV": {"r²SCAN": 2.02, "PBEsol": 2.22, "RPBE": 1.89}, "main_hops": [{"hop": 1, "between_forms": ["A", "A"], "atoms_that_move_A": [["Pb", 2.21]], "Pb_at_the_top": {"neighbours_A": {"Ru": [2.54, 2.54, 2.54, 2.54]}, "next_atom_beyond_those_A": 3.03, "Voronoi_volume_A3": 18.4, "Bader_charge_e": 0.46}, "top_over_its_two_ends_eV": {"r²SCAN": [0.72, 0.72]}, "top_over_the_lowest_form_eV": {"r²SCAN": 0.72}}, {"hop": 2, "between_forms": ["B", "C"], "atoms_that_move_A": [["Ru", 2.5]], "Ru_at_the_top": {"neighbours_A": {"Ru": [2.44, 2.44, 2.45, 2.49]}, "next_atom_beyond_those_A": 2.93, "Voronoi_volume_A3": 17.3, "Bader_charge_e": 0.06}, "top_over_its_two_ends_eV": {"r²SCAN": [2.46, 1.81]}, "top_over_the_lowest_form_eV": {"r²SCAN": 2.56}}], "lowest_route_in_any_direction": {"hops_in_a_repeat": 10, "repeat_A": 4.26, "highest_hop": 2, "migration_barrier_eV": {"r²SCAN": 2.56, "PBEsol": 2.64, "RPBE": 2.36}}}, {"defect": "Pb as an interstitial, or on a site beside an interstitial Ru atom", "not_calculated": "The learned potential put this defect's forms, and any routes that it found, over 1 eV above another's."}], "at_the_boundary": [{"defect": "Pb on a site", "searched": {"PET-MAD": {"starts": 20, "forms": 4}, "r²SCAN": {"forms": 2}}, "forms": [{"form": "A", "Pb": {"height_A": 0.0, "neighbours_A": {"Ru": [2.71, 2.78, 2.79, 2.79, 2.79, 2.79, 2.79, 2.8, 2.8, 2.8, 2.85, 2.85]}, "next_atom_beyond_those_A": 3.73, "Voronoi_volume_A3": 15.7, "from_the_nearest_Ru_site_A": 0.09, "Bader_charge_e": 0.33}, "over_the_lowest_form_eV": {"r²SCAN": 0.0}}], "lowest_form_over_the_lowest_state_of_Pb_here_eV": {"r²SCAN": 0.0, "PBEsol": 0.0, "RPBE": 0.0}}, {"defect": "Pb in place of Ru, with one Ru vacancy", "searched": {"PET-MAD": {"starts": 164, "forms": 134, "paths": 481}, "r²SCAN": {"forms": 11, "paths": 8, "further_tops_looked_at": 5}}, "forms": [{"form": "A", "Pb": {"height_A": 0.56, "neighbours_A": {"Ru": [2.61, 2.65, 2.7, 2.75, 2.81, 2.99, 2.99, 3.13, 3.17, 3.18, 3.22]}, "next_atom_beyond_those_A": 3.31, "Voronoi_volume_A3": 18.7, "from_the_nearest_Ru_site_A": 0.69, "Bader_charge_e": 0.41}, "emptiest_Ru_site_before_it_was_emptied": {"height_A": 1.25, "neighbours_A": {"Ru": [2.5, 2.61, 2.63, 2.65, 2.65, 2.67, 2.67, 2.67, 2.68, 2.75, 2.76]}, "next_atom_beyond_those_A": 3.64, "Voronoi_volume_A3": 13.8}, "nearest_atom_to_that_site_now_A": 1.82, "Pb_to_that_A": 1.82, "over_the_lowest_form_eV": {"r²SCAN": 0.0}}, {"form": "B", "Pb": {"height_A": 1.2, "neighbours_A": {"Ru": [2.59, 2.64, 2.64, 2.71, 2.77, 2.85, 2.96, 2.96, 2.99, 3.01]}, "next_atom_beyond_those_A": 3.29, "Voronoi_volume_A3": 17.5, "from_the_nearest_Ru_site_A": 0.38, "Bader_charge_e": 0.35}, "emptiest_Ru_site_before_it_was_emptied": {"height_A": 1.25, "neighbours_A": {"Ru": [2.5, 2.61, 2.63, 2.65, 2.65, 2.67, 2.67, 2.67, 2.68, 2.75, 2.76]}, "next_atom_beyond_those_A": 3.64, "Voronoi_volume_A3": 13.8}, "nearest_atom_to_that_site_now_A": 2.28, "Pb_to_that_A": 2.28, "over_the_lowest_form_eV": {"r²SCAN": 0.35}}, {"form": "C", "Pb": {"height_A": 0.07, "neighbours_A": {"Ru": [2.69, 2.73, 2.76, 2.77, 2.78, 2.81, 2.82, 2.85, 2.87, 2.89, 2.91]}, "next_atom_beyond_those_A": 3.75, "Voronoi_volume_A3": 16.9, "from_the_nearest_Ru_site_A": 0.18, "Bader_charge_e": 0.3}, "emptiest_Ru_site_before_it_was_emptied": {"height_A": 1.25, "neighbours_A": {"Ru": [2.5, 2.61, 2.63, 2.65, 2.65, 2.67, 2.67, 2.67, 2.68, 2.75, 2.76]}, "next_atom_beyond_those_A": 3.64, "Voronoi_volume_A3": 13.8}, "nearest_atom_to_that_site_now_A": 2.46, "Pb_to_that_A": 2.59, "over_the_lowest_form_eV": {"r²SCAN": 0.35}}, {"form": "D", "Pb": {"height_A": 1.2, "neighbours_A": {"Ru": [2.6, 2.65, 2.65, 2.68, 2.77, 2.79, 2.85, 2.99, 3.02, 3.03]}, "next_atom_beyond_those_A": 3.29, "Voronoi_volume_A3": 17.4, "from_the_nearest_Ru_site_A": 0.39, "Bader_charge_e": 0.35}, "emptiest_Ru_site_before_it_was_emptied": {"height_A": 1.25, "neighbours_A": {"Ru": [2.5, 2.61, 2.63, 2.65, 2.65, 2.67, 2.67, 2.67, 2.68, 2.75, 2.76]}, "next_atom_beyond_those_A": 3.64, "Voronoi_volume_A3": 13.8}, "nearest_atom_to_that_site_now_A": 2.27, "Pb_to_that_A": 2.27, "over_the_lowest_form_eV": {"r²SCAN": 0.38}}, {"form": "E", "Pb": {"height_A": 1.15, "neighbours_A": {"Ru": [2.58, 2.66, 2.72, 2.76, 2.77, 2.78, 2.83, 2.85, 2.85, 2.88]}, "next_atom_beyond_those_A": 3.5, "Voronoi_volume_A3": 17.1, "from_the_nearest_Ru_site_A": 0.21, "Bader_charge_e": 0.31}, "emptiest_Ru_site_before_it_was_emptied": {"height_A": 0.0, "neighbours_A": {"Ru": [2.65, 2.65, 2.67, 2.67, 2.69, 2.69, 2.73, 2.73, 2.75, 2.75, 2.76, 2.76]}, "next_atom_beyond_those_A": 3.81, "Voronoi_volume_A3": 14.2}, "nearest_atom_to_that_site_now_A": 2.46, "Pb_to_that_A": 2.46, "over_the_lowest_form_eV": {"r²SCAN": 0.81}}, {"form": "F", "Pb": {"height_A": 1.17, "neighbours_A": {"Ru": [2.6, 2.69, 2.72, 2.73, 2.75, 2.78, 2.79, 2.83, 2.83, 2.88]}, "next_atom_beyond_those_A": 3.57, "Voronoi_volume_A3": 16.9, "from_the_nearest_Ru_site_A": 0.15, "Bader_charge_e": 0.31}, "emptiest_Ru_site_before_it_was_emptied": {"height_A": 0.0, "neighbours_A": {"Ru": [2.65, 2.65, 2.67, 2.67, 2.69, 2.69, 2.73, 2.73, 2.75, 2.75, 2.76, 2.76]}, "next_atom_beyond_those_A": 3.81, "Voronoi_volume_A3": 14.2}, "nearest_atom_to_that_site_now_A": 2.61, "Pb_to_that_A": 2.61, "over_the_lowest_form_eV": {"r²SCAN": 1.04}}, {"form": "G", "Pb": {"height_A": 1.21, "neighbours_A": {"Ru": [2.6, 2.73, 2.74, 2.74, 2.75, 2.76, 2.76, 2.77, 2.78, 2.79, 2.84]}, "next_atom_beyond_those_A": 3.64, "Voronoi_volume_A3": 15.4, "from_the_nearest_Ru_site_A": 0.05, "Bader_charge_e": 0.29}, "emptiest_Ru_site_before_it_was_emptied": {"height_A": 1.25, "neighbours_A": {"Ru": [2.5, 2.61, 2.63, 2.65, 2.65, 2.67, 2.67, 2.67, 2.68, 2.75, 2.76]}, "next_atom_beyond_those_A": 3.64, "Voronoi_volume_A3": 13.8}, "nearest_atom_to_that_site_now_A": 2.29, "Pb_to_that_A": 3.6, "over_the_lowest_form_eV": {"r²SCAN": 1.22}}, {"form": "H", "Pb": {"height_A": 1.22, "neighbours_A": {"Ru": [2.6, 2.71, 2.73, 2.74, 2.75, 2.75, 2.78, 2.78, 2.8, 2.8, 2.86]}, "next_atom_beyond_those_A": 3.63, "Voronoi_volume_A3": 15.4, "from_the_nearest_Ru_site_A": 0.05, "Bader_charge_e": 0.29}, "emptiest_Ru_site_before_it_was_emptied": {"height_A": 1.25, "neighbours_A": {"Ru": [2.5, 2.61, 2.63, 2.65, 2.65, 2.67, 2.67, 2.67, 2.68, 2.75, 2.76]}, "next_atom_beyond_those_A": 3.64, "Voronoi_volume_A3": 13.8}, "nearest_atom_to_that_site_now_A": 2.37, "Pb_to_that_A": 3.61, "over_the_lowest_form_eV": {"r²SCAN": 1.36}}], "lowest_form_over_the_lowest_state_of_Pb_here_eV": {"r²SCAN": 1.41, "PBEsol": 1.53, "RPBE": 1.25}, "main_hops": [{"hop": 1, "between_forms": ["B", "D"], "atoms_that_move_A": [["Pb", 1.89]], "Pb_at_the_top": {"height_A": 1.09, "neighbours_A": {"Ru": [2.57, 2.59, 2.61, 2.63, 2.83, 2.86, 2.96, 3.16, 3.18]}, "next_atom_beyond_those_A": 3.25, "Voronoi_volume_A3": 18.2, "Bader_charge_e": 0.39}, "top_over_its_two_ends_eV": {"r²SCAN": [0.1, 0.07]}, "top_over_the_lowest_form_eV": {"r²SCAN": 0.45}}, {"hop": 2, "between_forms": ["F", "C"], "atoms_that_move_A": [["Pb", 2.44]], "Pb_at_the_top": {"height_A": 0.69, "neighbours_A": {"Ru": [2.47, 2.51, 2.66, 2.66, 2.77, 2.92]}, "next_atom_beyond_those_A": 3.25, "Voronoi_volume_A3": 18.8, "Bader_charge_e": 0.41}, "top_over_its_two_ends_eV": {"r²SCAN": [0.61, 1.3]}, "top_over_the_lowest_form_eV": {"r²SCAN": 1.65}}, {"hop": 3, "between_forms": ["A", "H"], "atoms_that_move_A": [["Ru", 2.57]], "Ru_at_the_top": {"height_A": 1.2, "neighbours_A": {"Ru": [2.44, 2.45, 2.55, 2.82, 2.87, 2.93, 3.03], "Pb": [2.63]}, "next_atom_beyond_those_A": 3.11, "Voronoi_volume_A3": 17.2, "Bader_charge_e": -0.0}, "top_over_its_two_ends_eV": {"r²SCAN": [2.21, 0.85]}, "top_over_the_lowest_form_eV": {"r²SCAN": 2.21}}, {"hop": 4, "between_forms": ["E", "G"], "atoms_that_move_A": [["Ru", 2.78]], "Ru_at_the_top": {"height_A": 0.63, "neighbours_A": {"Ru": [2.33, 2.43, 2.56, 2.74, 2.77, 2.95], "Pb": [2.91]}, "next_atom_beyond_those_A": 2.99, "Voronoi_volume_A3": 17.6, "Bader_charge_e": 0.08}, "top_over_its_two_ends_eV": {"r²SCAN": [1.76, 1.35]}, "top_over_the_lowest_form_eV": {"r²SCAN": 2.56}}], "lowest_route_along_[1-100]": {"hops_in_a_repeat": 16, "repeat_A": {"[1-100]": 4.68, "[11-2-3]": 0.0}, "highest_hop": 4, "migration_barrier_eV": {"r²SCAN": 2.56, "PBEsol": 2.71, "RPBE": 2.46}}, "lowest_route_along_[11-2-3]": {"hops_in_a_repeat": 10, "repeat_A": {"[1-100]": 0.0, "[11-2-3]": 5.05}, "highest_hop": 3, "migration_barrier_eV": {"r²SCAN": 2.21, "PBEsol": 2.29, "RPBE": 2.11}}}, {"defect": "Pb as an interstitial, or on a site beside an interstitial Ru atom", "not_calculated": "The learned potential put this defect's forms, and any routes that it found, over 1 eV above another's."}], "result": {"in the perfect crystal": {"carried_in_r²SCAN_by": "Pb in place of Ru, with one Ru vacancy", "activation_energy_eV": {"r²SCAN": 4.58, "PBEsol": 4.86, "RPBE": 4.25}}, "along [1-100]": {"carried_in_r²SCAN_by": "Pb in place of Ru, with one Ru vacancy", "activation_energy_eV": {"r²SCAN": 3.97, "PBEsol": 4.25, "RPBE": 3.7}}, "along [11-2-3]": {"carried_in_r²SCAN_by": "Pb in place of Ru, with one Ru vacancy", "activation_energy_eV": {"r²SCAN": 3.62, "PBEsol": 3.82, "RPBE": 3.36}}, "easiest_top_over_the_lowest_state_in_the_perfect_crystal_eV": {"r²SCAN": 2.91, "PBEsol": 3.09, "RPBE": 2.69}, "easiest_direction_less_the_perfect_crystal_eV": {"r²SCAN": -0.96, "PBEsol": -1.04, "RPBE": -0.89}, "with_the_segregation_energy_counted": {"about": "That difference plus the segregation energy is the change in the activation energy of the flux of Pb, while it's dilute and in equilibrium with the perfect crystal. A strongly bound one soon fills its sites, and then gains less.", "easiest_direction_less_the_perfect_crystal_eV": {"r²SCAN": -1.67, "PBEsol": -1.77, "RPBE": -1.56}, "agreement": "The methods agree on the sign. In r²SCAN, PBEsol and RPBE that flux has a lower activation energy along the boundary. They span 0.21 eV, or 12% of the largest."}, "log10_rates": {"about": "The common logarithm of (kT/h) exp(−E/kT), per second, with that activation energy as E. The prefactor is assumed, and entropies and correlation are left out, so it may be off by a few powers of ten.", "at_100_C": {"easiest direction": {"r²SCAN": -36.0, "PBEsol": -38.7, "RPBE": -32.5, "spread": 6.2}, "perfect crystal": {"r²SCAN": -49.0, "PBEsol": -52.7, "RPBE": -44.5, "spread": 8.2}}, "at_400_C": {"easiest direction": {"r²SCAN": -14.0, "PBEsol": -15.5, "RPBE": -12.0, "spread": 3.5}, "perfect crystal": {"r²SCAN": -21.1, "PBEsol": -23.2, "RPBE": -18.7, "spread": 4.5}}}}, "structures": {"of": "Pb in place of Ru, with one Ru vacancy, at the boundary, relaxed in r²SCAN", "cell_A": [[9.3673, 5.0477, 0.0], [0.0, 10.0955, 0.0], [0.0, 0.0, 25.3809]], "boundary_at_z_A": 12.69, "symbols": "Ru Ru Ru Ru Ru Ru Ru Ru Ru Ru Ru Ru Ru Ru Ru Ru Ru Ru Ru Ru Ru Ru Ru Ru Ru Ru Ru Ru Ru Ru Ru Ru Ru Ru Ru Ru Ru Ru Ru Ru Ru Ru Ru Ru Ru Ru Ru Ru Ru Ru Ru Ru Ru Ru Ru Ru Ru Ru Ru Ru Ru Ru Ru Ru Ru Ru Ru Ru Ru Ru Ru Ru Ru Ru Ru Ru Ru Ru Ru Ru Ru Ru Ru Ru Ru Ru Ru Ru Ru Ru Ru Ru Ru Ru Ru Ru Ru Ru Ru Ru Ru Ru Ru Ru Ru Ru Ru Ru Ru Ru Ru Ru Ru Ru Ru Ru Ru Ru Ru Ru Ru Ru Ru Ru Ru Ru Ru Ru Ru Ru Ru Ru Ru Ru Ru Ru Ru Ru Ru Ru Ru Ru Ru Ru Ru Ru Ru Ru Ru Ru Ru Ru Ru Ru Ru Ru Ru Ru Ru Ru Ru Ru Ru Ru Ru Ru Ru Ru Ru Ru Ru Ru Ru Ru Pb", "lowest_form_A": [[0.76, 2.33, 0.0], [1.58, 4.86, 0.0], [3.11, 3.06, 1.25], [3.92, 0.54, 1.25], [3.11, 3.06, 24.13], [3.92, 0.54, 24.13], [0.76, 7.38, 0.0], [1.58, 9.9, 0.0], [3.11, 8.11, 1.25], [3.92, 5.59, 1.25], [3.11, 8.11, 24.13], [3.92, 5.59, 24.13], [5.45, 7.38, 0.0], [6.26, 9.9, 0.0], [7.79, 8.11, 1.25], [8.6, 5.59, 1.25], [7.79, 8.11, 24.13], [8.6, 5.59, 24.13], [5.45, 12.43, 0.0], [6.26, 14.95, 0.0], [7.79, 13.16, 1.25], [8.6, 10.64, 1.25], [7.79, 13.16, 24.13], [8.6, 10.64, 24.13], [1.58, 1.25, 2.32], [0.76, 3.77, 2.33], [3.91, 1.97, 3.5], [3.12, 4.5, 3.51], [1.56, 2.69, 4.63], [0.79, 0.17, 4.63], [3.91, 3.42, 5.79], [3.12, 0.91, 5.78], [0.78, 1.62, 6.9], [1.56, 4.14, 6.91], [3.12, 2.35, 8.08], [3.9, 4.87, 8.07], [0.81, 3.07, 9.23], [1.58, 0.56, 9.19], [3.91, 1.27, 10.34], [3.09, 3.79, 10.36], [0.76, 4.51, 11.42], [4.03, 2.69, 12.66], [3.2, 0.11, 12.65], [0.72, 4.59, 13.95], [3.1, 3.82, 15.03], [3.93, 1.26, 15.04], [0.79, 3.09, 16.18], [1.57, 0.55, 16.21], [3.12, 2.35, 17.31], [3.9, 4.88, 17.31], [0.77, 1.63, 18.48], [1.56, 4.14, 18.47], [3.9, 3.43, 19.59], [3.12, 0.91, 19.6], [1.56, 2.69, 20.76], [0.78, 0.17, 20.76], [3.91, 1.97, 21.88], [3.12, 4.5, 21.87], [0.76, 3.78, 23.06], [1.58, 1.25, 23.06], [1.58, 6.3, 2.32], [0.76, 8.82, 2.32], [3.91, 7.02, 3.51], [3.12, 9.54, 3.51], [1.56, 7.74, 4.62], [0.78, 5.22, 4.62], [3.91, 8.47, 5.78], [3.12, 5.94, 5.79], [0.79, 6.67, 6.91], [1.57, 9.19, 6.93], [3.13, 7.4, 8.06], [3.91, 9.92, 8.05], [0.78, 8.12, 9.19], [1.57, 5.58, 9.19], [3.91, 6.3, 10.35], [3.11, 8.83, 10.35], [1.58, 7.03, 11.44], [0.82, 9.55, 11.46], [3.95, 7.72, 12.69], [3.11, 5.21, 12.69], [1.58, 7.03, 13.94], [0.78, 9.5, 13.92], [3.1, 8.83, 15.02], [3.91, 6.31, 15.02], [0.78, 8.12, 16.2], [1.57, 5.59, 16.19], [3.12, 7.41, 17.31], [3.9, 9.93, 17.32], [0.78, 6.67, 18.47], [1.56, 9.2, 18.45], [3.9, 8.48, 19.6], [3.12, 5.95, 19.59], [1.56, 7.74, 20.76], [0.78, 5.22, 20.76], [3.9, 7.02, 21.87], [3.12, 9.54, 21.87], [0.76, 8.82, 23.06], [1.58, 6.3, 23.06], [6.26, 6.3, 2.32], [5.45, 8.82, 2.33], [8.59, 7.02, 3.5], [7.8, 9.54, 3.51], [6.24, 7.74, 4.62], [5.46, 5.21, 4.62], [8.59, 8.47, 5.78], [7.81, 5.95, 5.78], [5.47, 6.66, 6.91], [6.25, 9.19, 6.91], [7.82, 7.4, 8.06], [8.6, 9.91, 8.06], [5.46, 8.12, 9.18], [6.28, 5.6, 9.19], [8.61, 6.31, 10.36], [7.8, 8.84, 10.34], [6.26, 7.03, 11.42], [5.45, 9.54, 11.43], [8.41, 7.81, 12.67], [7.77, 5.23, 12.68], [6.26, 7.03, 13.95], [5.45, 9.55, 13.94], [7.78, 8.86, 15.03], [8.57, 6.32, 15.03], [5.45, 8.12, 16.2], [6.27, 5.6, 16.19], [7.81, 7.41, 17.32], [8.59, 9.93, 17.32], [5.46, 6.67, 18.47], [6.25, 9.19, 18.48], [8.59, 8.48, 19.6], [7.8, 5.95, 19.6], [6.24, 7.74, 20.76], [5.46, 5.22, 20.76], [8.59, 7.02, 21.88], [7.8, 9.54, 21.87], [5.44, 8.82, 23.06], [6.26, 6.3, 23.06], [6.26, 11.34, 2.32], [5.45, 13.87, 2.33], [8.59, 12.07, 3.51], [7.8, 14.59, 3.5], [6.25, 12.79, 4.62], [5.47, 10.26, 4.62], [8.59, 13.52, 5.78], [7.81, 11.0, 5.78], [5.47, 11.71, 6.9], [6.25, 14.23, 6.9], [7.81, 12.43, 8.07], [8.59, 14.97, 8.06], [5.47, 13.18, 9.18], [6.23, 10.64, 9.2], [8.62, 11.36, 10.37], [7.81, 13.89, 10.35], [6.28, 12.09, 11.42], [5.47, 14.61, 11.44], [8.59, 12.81, 12.68], [7.75, 10.31, 12.69], [6.26, 12.09, 13.95], [5.46, 14.61, 13.94], [7.8, 13.9, 15.02], [8.59, 11.39, 15.02], [5.45, 13.18, 16.2], [6.23, 10.65, 16.18], [7.8, 12.45, 17.32], [8.59, 14.98, 17.31], [5.46, 11.72, 18.48], [6.24, 14.24, 18.48], [8.59, 13.53, 19.6], [7.8, 11.0, 19.6], [6.25, 12.79, 20.76], [5.46, 10.27, 20.76], [8.59, 12.07, 21.88], [7.8, 14.59, 21.88], [5.45, 13.87, 23.06], [6.26, 11.35, 23.06], [1.48, 2.04, 13.26]], "top_of_the_easiest_route_A": [[0.76, 2.33, 0.0], [1.58, 4.86, 0.0], [3.11, 3.06, 1.25], [3.92, 0.54, 1.25], [3.11, 3.06, 24.13], [3.92, 0.54, 24.13], [0.76, 7.38, 0.0], [1.58, 9.9, 0.0], [3.11, 8.11, 1.25], [3.92, 5.59, 1.25], [3.11, 8.11, 24.13], [3.92, 5.59, 24.13], [5.45, 7.38, 0.0], [6.26, 9.9, 0.0], [7.79, 8.11, 1.25], [8.6, 5.59, 1.25], [7.79, 8.11, 24.13], [8.6, 5.59, 24.13], [5.45, 12.43, 0.0], [6.26, 14.95, 0.0], [7.79, 13.16, 1.25], [8.6, 10.64, 1.25], [7.79, 13.16, 24.13], [8.6, 10.64, 24.13], [1.58, 1.25, 2.32], [0.76, 3.78, 2.33], [3.91, 1.97, 3.5], [3.13, 4.5, 3.5], [1.57, 2.7, 4.62], [0.8, 0.17, 4.62], [3.92, 3.44, 5.78], [3.13, 0.92, 5.78], [0.8, 1.63, 6.91], [1.59, 4.16, 6.87], [3.14, 2.35, 8.06], [3.94, 4.89, 8.02], [0.78, 3.11, 9.1], [1.59, 0.57, 9.18], [3.91, 1.28, 10.34], [3.22, 3.86, 10.26], [1.27, 3.05, 11.49], [3.96, 2.72, 12.61], [3.18, 0.13, 12.63], [0.73, 4.56, 13.81], [3.13, 3.83, 15.05], [3.95, 1.23, 15.06], [0.74, 3.1, 16.22], [1.56, 0.49, 16.26], [3.1, 2.35, 17.32], [3.88, 4.87, 17.33], [0.76, 1.62, 18.49], [1.55, 4.14, 18.48], [3.89, 3.42, 19.6], [3.11, 0.9, 19.6], [1.55, 2.68, 20.76], [0.77, 0.16, 20.76], [3.9, 1.97, 21.88], [3.11, 4.49, 21.88], [0.76, 3.77, 23.06], [1.58, 1.25, 23.06], [1.58, 6.3, 2.32], [0.77, 8.82, 2.32], [3.92, 7.02, 3.5], [3.13, 9.55, 3.51], [1.57, 7.75, 4.62], [0.79, 5.22, 4.62], [3.92, 8.48, 5.78], [3.14, 5.97, 5.77], [0.8, 6.68, 6.92], [1.58, 9.21, 6.94], [3.14, 7.4, 8.06], [3.92, 9.91, 8.06], [0.79, 8.13, 9.2], [1.56, 5.6, 9.22], [3.93, 6.34, 10.36], [3.09, 8.83, 10.36], [1.56, 7.0, 11.42], [0.83, 9.54, 11.46], [3.94, 7.73, 12.68], [3.08, 5.18, 12.68], [1.57, 7.0, 13.93], [0.73, 9.42, 13.93], [3.09, 8.81, 15.02], [3.9, 6.32, 15.01], [0.76, 8.08, 16.21], [1.53, 5.56, 16.15], [3.1, 7.38, 17.31], [3.88, 9.92, 17.32], [0.77, 6.66, 18.48], [1.54, 9.18, 18.46], [3.89, 8.47, 19.61], [3.1, 5.94, 19.6], [1.55, 7.74, 20.77], [0.77, 5.21, 20.76], [3.9, 7.02, 21.88], [3.11, 9.54, 21.88], [0.76, 8.82, 23.06], [1.58, 6.29, 23.06], [6.27, 6.3, 2.32], [5.45, 8.82, 2.32], [8.6, 7.02, 3.5], [7.81, 9.55, 3.5], [6.25, 7.74, 4.62], [5.48, 5.22, 4.62], [8.6, 8.49, 5.78], [7.82, 5.96, 5.78], [5.48, 6.68, 6.9], [6.26, 9.2, 6.9], [7.83, 7.42, 8.06], [8.6, 9.93, 8.06], [5.51, 8.13, 9.2], [6.29, 5.62, 9.19], [8.66, 6.34, 10.4], [7.85, 8.87, 10.36], [6.28, 7.04, 11.43], [5.45, 9.55, 11.43], [8.43, 7.79, 12.73], [7.77, 5.23, 12.7], [6.22, 7.01, 13.96], [5.43, 9.54, 13.94], [7.76, 8.84, 15.03], [8.49, 6.28, 15.06], [5.44, 8.11, 16.21], [6.24, 5.58, 16.2], [7.78, 7.4, 17.33], [8.56, 9.92, 17.32], [5.45, 6.66, 18.48], [6.23, 9.18, 18.49], [8.58, 8.47, 19.6], [7.79, 5.94, 19.6], [6.23, 7.73, 20.76], [5.45, 5.21, 20.76], [8.58, 7.02, 21.88], [7.79, 9.54, 21.88], [5.44, 8.82, 23.06], [6.26, 6.3, 23.06], [6.26, 11.35, 2.32], [5.45, 13.87, 2.33], [8.6, 12.07, 3.5], [7.81, 14.6, 3.51], [6.26, 12.79, 4.62], [5.47, 10.27, 4.62], [8.6, 13.52, 5.79], [7.82, 11.01, 5.78], [5.48, 11.72, 6.9], [6.26, 14.24, 6.9], [7.83, 12.45, 8.07], [8.6, 14.99, 8.07], [5.48, 13.18, 9.18], [6.24, 10.66, 9.2], [8.64, 11.39, 10.37], [7.82, 13.9, 10.36], [6.27, 12.1, 11.43], [5.48, 14.63, 11.43], [8.58, 12.78, 12.66], [7.73, 10.3, 12.7], [6.22, 12.06, 13.94], [5.43, 14.59, 13.92], [7.76, 13.86, 15.01], [8.58, 11.35, 15.01], [5.43, 13.16, 16.21], [6.23, 10.64, 16.19], [7.79, 12.43, 17.31], [8.57, 14.96, 17.32], [5.45, 11.71, 18.48], [6.23, 14.22, 18.48], [8.58, 13.52, 19.61], [7.79, 11.0, 19.6], [6.24, 12.78, 20.76], [5.45, 10.26, 20.76], [8.59, 12.07, 21.88], [7.79, 14.59, 21.88], [5.44, 13.87, 23.06], [6.26, 11.34, 23.06], [1.52, 1.9, 13.84]]}, "run_times": ["search for forms and paths on the learned potential PET-MAD, 13 runs (95 to 176 atoms): 2 to 4,351 s each on 8 vCPUs (AMD EPYC, Intel Xeon).", "search for forms and paths on the learned potential PET-MAD, 2 runs (175 to 177 atoms): 1,287 to 7,787 s each on 16 vCPUs (AMD EPYC, Intel Xeon).", "force constants on the learned potential PET-MAD, from which DFT's optimiser starts, 7 runs (175 to 176 atoms): 57 to 450 s each on 8 vCPUs (AMD EPYC, Intel Xeon).", "r²SCAN relaxations of forms, paths and saddles in the DFT code, 8 runs (175 to 176 atoms): 26 to 104 s each on one H100.", "r²SCAN single point, with a search for lower electronic states, in the DFT code, 13 runs (175 to 176 atoms): 62 to 77 s each on one H100.", "PBEsol stresses of the perfect crystal, for its lattice, in the DFT code (2 atoms): 13 s on 16 vCPUs (AMD EPYC).", "PBEsol single point, with a search for lower electronic states, in the DFT code, 4 runs (175 to 176 atoms): 26 to 33 s each on one H100.", "RPBE stresses of the perfect crystal, for its lattice, in the DFT code (2 atoms): 13 s on 16 vCPUs (AMD EPYC).", "RPBE single point, with a search for lower electronic states, in the DFT code, 5 runs (175 to 176 atoms): 27 to 31 s each on one H100.", "r²SCAN single point, with a search for lower electronic states, in the DFT code (176 atoms): 61 s on one H200.", "PBEsol single point, with a search for lower electronic states, in the DFT code (176 atoms): 31 s on one H200.", "r²SCAN relaxations of forms, paths and saddles in the DFT code, 7 runs (95 to 96 atoms): 188 to 616 s each on 8 vCPUs (AMD EPYC 9755).", "r²SCAN single point, with a search for lower electronic states, in the DFT code, 7 runs (95 to 96 atoms): 676 to 1,404 s each on 8 vCPUs (AMD EPYC, AMD EPYC 9755).", "PBEsol single point, with a search for lower electronic states, in the DFT code, 4 runs (95 to 96 atoms): 238 to 520 s each on 8 vCPUs (AMD EPYC, AMD EPYC 9755).", "RPBE single point, with a search for lower electronic states, in the DFT code, 4 runs (95 to 96 atoms): 251 to 583 s each on 8 vCPUs (AMD EPYC, AMD EPYC 9755)."]}